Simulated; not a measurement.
{"formula": "Sr4AlNbO8", "space_group": "P2_1/c", "property": "elastic stiffness", "method": {"name": "r²SCAN, from the stresses under strains of about 1% with the atoms relaxed, at 0 K", "program": "dft", "known_error": "In our tests of r²SCAN on semiconductors and insulators without moments, the bulk modulus was typically 6% from the measured one (167 crystals), and the shear modulus 4%, mostly too high (57)."}, "notes": ["The constants are the independent ones, in Voigt's notation, with x along a and y in the plane of a and b.", "The first three moduli are a polycrystal's, as Hill's means of Reuss's and Voigt's bounds, and they give the sound speeds and the Debye temperature. The hydrostatic bulk modulus is a single crystal's, in the limit of zero pressure. The minimum conductivity is Cahill's estimate of what vibrations alone would carry in the same solid fully disordered, at high temperature, and isn't the crystal's.", "An elastically stable crystal can still have unstable vibrations.", "The remaining notes are on the crystal's structure and ground state.", "In a wide-gap oxide of Ti, V, Nb, Ta, Mo or W, the gap in r²SCAN is typically 0 to 15% below the measured edge of absorption, by our tests."], "values": {"bulk_modulus_GPa": 97.9, "shear_modulus_GPa": 49.4, "young_modulus_GPa": 127, "poisson_ratio": 0.28, "elastically_stable": true, "elastic_constants_GPa": {"C11": 173, "C12": 69.2, "C13": 58.9, "C22": 150, "C23": 72.8, "C33": 157, "C44": 52.1, "C55": 53.2, "C66": 50.6, "C15": -1.7, "C25": -6.1, "C35": -1.0, "C46": -1.0}, "density_g_per_cm3": 4.87, "hydrostatic_bulk_modulus_GPa": 97.7, "bulk_modulus_bounds_GPa": [97.7, 98.0], "shear_modulus_bounds_GPa": [49.0, 49.8], "universal_anisotropy_index": 0.09, "bulk_over_shear_modulus": 1.98, "young_moduli_along_x_y_z_GPa": [136, 104, 117], "linear_compressibilities_along_x_y_z_per_TPa": [3.17, 3.5, 3.56], "longitudinal_sound_speed_km_per_s": 5.8, "transverse_sound_speed_km_per_s": 3.18, "mean_sound_speed_km_per_s": 3.55, "debye_temperature_K": 433, "minimum_lattice_thermal_conductivity_W_per_m_K": 1.1}, "structure": {"cell": {"a": 7.175, "b": 5.821, "c": 19.715, "beta": 97.55}, "sites": [["Sr", "4e", 0.0019, 0.2499, 0.3651], ["Sr", "4e", 0.2115, 0.2205, 0.5463], ["Sr", "4e", 0.3611, 0.7162, 0.7906], ["Sr", "4e", 0.4738, 0.7516, 0.0966], ["Al", "4e", 0.2321, 0.7163, 0.4428], ["Nb", "4e", 0.1609, 0.2406, 0.7111], ["O", "4e", 0.0026, 0.5108, 0.7442], ["O", "4e", 0.049, 0.7099, 0.8747], ["O", "4e", 0.1604, 0.699, 0.0219], ["O", "4e", 0.2526, 0.0844, 0.9431], ["O", "4e", 0.2885, 0.0333, 0.1617], ["O", "4e", 0.2964, 0.5097, 0.1786], ["O", "4e", 0.3212, 0.2239, 0.2948], ["O", "4e", 0.439, 0.6589, 0.9216]], "relaxed_in": "r²SCAN", "starting_structure": "a calculated one from the Materials Project"}, "ground_state": {"method": "r²SCAN", "program": "dft", "energy_above_hull_meV_per_atom": 5, "magnetic_order": "none"}, "run_times": {"this_property": ["r²SCAN relaxation in a fixed cell for the elastic constants, 9 runs (56 atoms, 24 k-points): from 31 s (3 steps) to 88 s (8 steps) on 16 vCPUs (AMD EPYC), summing to 9.2 min."]}}